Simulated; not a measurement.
{"formula": "NiSe2O5", "space_group": "Pbcn", "property": "relaxed structure and formation energy", "method": {"name": "r²SCAN+U (U = 2.4 eV on Ni)", "program": "dft", "known_error": "On oxides and halides with a U in our tests, it missed measured formation enthalpies by 0.03 eV per atom and volumes by 1% on average. Its competing phases and elements may have used any of our builds. Put on one zero, their energies agreed within 0.13 meV per atom in nine of ten, but about one magnetic run in fifty ended in another state."}, "notes": ["A learned potential took the relaxation's first steps, and DFT finished it. No distortion of lower symmetry was looked for, except any that an order of spins or orbitals brings, so the crystal may be unstable against one.", "The hull is built from a list of measured and predicted phases of these elements, in the same method. Most of those were relaxed by a learned potential and then loosely by DFT, which in a few left the potential's cell as it was.", "The energies of the metals with a U, and of O₂, F₂ and Cl₂, each have a shift that is fitted to measured formation enthalpies.", "A label such as O1 counts that element's sites, in the structure's order.", "The formation energy is relative to Ni's fitted energy, trigonal Se and O₂'s fitted energy.", "In our tests on oxides of divalent Mn or Ni, the gap in r²SCAN with a U was mostly too narrow, by up to 1.8 eV.", "r²SCAN+U can choose the wrong magnetic order, or give one to a crystal that really has none."], "caution": "Some of these results are doubtful; see the notes after them.", "structure": {"cell": {"a": 6.803, "b": 10.342, "c": 5.979}, "sites": [["Ni", "4c", 0, 0.0632, 0.25], ["Se", "8d", 0.1327, 0.3454, 0.0263], ["O", "4c", 0, 0.4302, 0.25], ["O", "8d", 0.1555, 0.069, 0.5478], ["O", "8d", 0.1929, 0.2063, 0.1514]], "relaxed_in": "r²SCAN+U (U = 2.4 eV on Ni)", "before_relaxation": {"source": "a calculated one from the Open Quantum Materials Database", "space_group": "Pbcn", "cell": {"a": 6.776, "b": 10.277, "c": 5.887}, "sites": [["Ni", "4c", 0, 0.062, 0.25], ["Se", "8d", 0.133, 0.3449, 0.0213], ["O", "4c", 0, 0.4342, 0.25], ["O", "8d", 0.1525, 0.0684, 0.5475], ["O", "8d", 0.1971, 0.204, 0.1548]]}}, "values": {"formation_energy_eV_per_atom": -0.998, "energy_above_hull_meV_per_atom": 0, "band_gap_eV": 3.16, "gap_is_direct": true, "least_direct_gap_eV": 3.16, "density_g_per_cm3": 4.68, "volume_Å3_per_atom": 13.15, "magnetic_order": "antiferromagnetic", "kind_of_order_is_decided_in_this_method": true, "net_moment_μB_per_formula_unit": 0.0, "dimensions_of_bonding": 3, "is_polar": false, "nearest_neighbours_Å": {"Se–O": 1.67, "Ni–O": 2.06}, "neighbours": {"Ni": "6 O (2 at 2.06, 2 at 2.07 and 2 at 2.11 Å) [NiO₆ octahedron, angles 77 to 105°]", "Se": "3 O (1 at 1.67, 1 at 1.70 and 1 at 1.84 Å) [SeO₃ trigonal pyramid]", "O1": "2 Se at 1.84 Å (123° apart)", "O2": "1 Se at 1.70 Å and 2 Ni at 2.07 and 2.11 Å", "O3": "1 Se at 1.67 Å and 1 Ni at 2.06 Å (Se–O–Ni 126°)"}, "shortest_distances_of_other_pairs_Å": {"Ni–Ni": 3.26}, "lowest_mixture_of_other_formulas": [{"formula": "NiSeO3", "space_group": "C2/c", "share_of_atoms": 0.625, "formation_energy_eV_per_atom": -1.089, "structure_is_from": "the Materials Project"}, {"formula": "SeO2", "space_group": "P4_2/mbc", "share_of_atoms": 0.375, "formation_energy_eV_per_atom": -0.803, "structure_is_from": "the Materials Project"}], "energy_above_that_mixture_meV_per_atom": -16}, "notes_on_the_results": {"notes": ["Through its 6 O, Ni shares edges with 2 Ni, and corners with 6 Se. Through its 3 O, Se shares corners with 3 Ni and 1 Se (Se–O–Se 123°).", "Another structure of this formula, one built by analogy with a form of MnSe₂O₅, in space group C2/c, lies 3 meV per atom above the crystal, which counts as a tie, and has nearly the same volume.", "The relaxed crystal is itself among the listed phases, one from Alexandria.", "Occupations of the d shells' natural orbitals, out of 1 for each spin, with U = 2.4 eV on Ni: Ni, majority 1.00 × 3, 0.99 × 2 and minority 1.00 × 2, 0.99, 0.13, 0.12.", "The band gap is direct, at Γ."]}, "run_times": {"relaxation_and_ground_state": ["The learned potential PET-OMat, first guess at the structure, which DFT may not use (32 atoms): 11 s on 4 vCPUs (AMD EPYC).", "r²SCAN+U single point, 6 runs (32 atoms): from 21 s (18 k-points, light settings) to 57 s (24 k-points, spin-polarised) on 4 vCPUs (Intel Xeon), summing to 4.2 min.", "r²SCAN+U single point, 11 runs (spin-polarised): from 6 s (32 atoms, 18 k-points, light settings) to 64 s (32 atoms, 90 k-points) on 16 vCPUs, summing to 5.4 min.", "r²SCAN+U relaxation (32 atoms, 24 k-points, spin-polarised, 6 steps): 66 s on 16 vCPUs (Intel Xeon).", "r²SCAN+U single point with band energies, 2 runs (32 atoms, 90 k-points, spin-polarised): 55 s (bands at 4 k-points) and 2.5 min (bands at 57 k-points) on 16 vCPUs (Intel Xeon).", "Together these used 2.9 vCPU-hours."]}}